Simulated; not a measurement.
{"formula": "HgCo2Cl6", "space_group": "C2/c", "property": "altermagnetism and spin splitting", "method": {"name": "r²SCAN+U+rVV10 (U = 2.3 eV on Co)", "program": "dft", "known_error": "Its classing of a given order agreed with a second analysis for all 137 antiferromagnets in our tests, so it is as sure as the calculated order and structure."}, "notes": ["The values leave out spin–orbit coupling.", "The remaining notes are on the crystal's structure and ground state.", "In our tests on five chlorides and bromides, the gap in r²SCAN with a U was up to 1.5 eV too narrow.", "r²SCAN+U+rVV10 can choose the wrong magnetic order, or give one to a crystal that really has none."], "caution": "The crystal's structure or ground state is in some doubt; see the notes after the results.", "values": {"is_altermagnet": false, "largest_spin_moment_within_a_sphere_μB": 2.57, "best_other_order_less_best_altermagnet_meV_per_magnetic_atom": -0.7}, "structure": {"cell": {"a": 13.14, "b": 11.636, "c": 6.361, "beta": 111.76}, "sites": [["Hg", "4e", 0, 0.1689, 0.25], ["Co", "8f", 0.1938, 0.4192, 0.2721], ["Cl", "8f", 0.122, 0.0718, 0.6219], ["Cl", "8f", 0.1301, 0.2525, 0.084], ["Cl", "8f", 0.1282, 0.419, 0.5592]], "relaxed_in": "r²SCAN+U+rVV10 (U = 2.3 eV on Co)", "starting_structure": "a calculated one from the Alexandria database"}, "ground_state": {"method": "r²SCAN+U+rVV10", "program": "dft", "energy_above_hull_meV_per_atom": 74, "magnetic_order": "antiferromagnetic"}, "notes_on_the_results": {"notes": ["In the calculated order, spins are opposed in all of the Co–Co pairs at 3.69 Å and in all at 4.79 Å. The real crystal's pattern can be another.", "It isn't an altermagnet, since an inversion takes one spin's atoms to the other's, which makes the two spins' bands the same at every k-point. Of the orders that were searched, the best altermagnet lies 0.7 meV per Co higher. That compares the best order of each sort on the structure and k-points of the search's rougher runs, and so leaves out what each gains by relaxing.", "The remaining notes are on the crystal's structure and ground state.", "The crystal's relaxation moved far from the starting structure."]}}